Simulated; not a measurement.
{"formula": "SrYPuO6", "space_group": "P-31c", "property": "relaxed structure and formation energy", "method": {"name": "r²SCAN+U (U = 1 eV on Pu)", "program": "dft", "known_error": "On 18 oxides and halides of Np and Pu in our tests, each left out of the fit of its elements' energies, it missed measured formation enthalpies by 0.04 eV per atom on average, but, partly against estimated enthalpies, it put some halides 0.05 to 0.27 too low."}, "notes": ["A learned potential took the relaxation's first steps, and DFT finished it. No distortion of lower symmetry was looked for, except any that an order of spins or orbitals brings, so the crystal may be unstable against one.", "The values with spin–orbit coupling rest on a further run, with no atom moved and the spins started along c. All the others leave it out.", "The hull is built from a list of measured and predicted phases of these elements, in the same method. Most of those were relaxed by a learned potential and then loosely by DFT, which in a few left the potential's cell as it was.", "The energies of the metals with a U, and of O₂, F₂ and Cl₂, each have a shift that is fitted to measured formation enthalpies.", "The density takes Pu's mass number as 244.", "The formation energy is relative to fcc Sr (ferromagnetic in r²SCAN, unlike the real metal; the moments lower that metal by about 8 meV per Sr atom), hcp Y (ferromagnetic in r²SCAN, unlike the real metal; the moments lower that metal by about 40 meV per Y atom), Pu's fitted energy and O₂'s fitted energy.", "Our list of phases has no other structure of this formula, so none was compared.", "The moments on plutonium are the spins alone, without the orbital moment, which opposes the spin and is usually as large or larger. The real moments on plutonium, and their order, may be quite different, or they may vanish.", "Plutonium has no stable isotope, so this crystal is radioactive.", "The formation energy isn't corrected for spin–orbit coupling.", "In our tests on NpO₂ and PuO₂, the gap in r²SCAN+U was 0.9 to 1.4 eV too narrow (against the measured gaps in McCleskey et al., J. Appl. Phys. 113, 013515, 2013).", "With spin–orbit coupling a gap in r²SCAN+U is usually too narrow, so it needn't be nearer the real one than the gap without.", "r²SCAN+U can choose the wrong magnetic order, or give one to a crystal that really has none."], "caution": "Some of these results are doubtful; see the notes after them.", "structure": {"cell": {"a": 5.771, "c": 10.028}, "sites": [["Sr", "2b", 0, 0, 0], ["Y", "2c", "1/3", "2/3", 0.25], ["Pu", "2d", "2/3", "1/3", 0.25], ["O", "12i", 0.0335, 0.3832, 0.6423]], "relaxed_in": "r²SCAN+U (U = 1 eV on Pu)", "before_relaxation": {"source": "a calculated one from the Alexandria database", "space_group": "P-31c", "cell": {"a": 5.809, "c": 10.218}, "sites": [["Sr", "2b", 0, 0, 0], ["Y", "2c", "1/3", "2/3", 0.25], ["Pu", "2d", "2/3", "1/3", 0.25], ["O", "12i", 0.0334, 0.3828, 0.6431]]}}, "values": {"formation_energy_eV_per_atom": -3.014, "energy_above_hull_meV_per_atom": 89, "band_gap_eV": 2.23, "gap_is_direct": false, "least_direct_gap_eV": 2.26, "density_g_per_cm3": 5.93, "volume_Å3_per_atom": 16.07, "magnetic_order": "ferromagnetic", "kind_of_order_is_decided_in_this_method": false, "net_moment_μB_per_formula_unit": 1.0, "band_gap_with_spin_orbit_eV": 1.82, "dimensions_of_bonding": 3, "is_polar": false, "nearest_neighbours_Å": {"Pu–O": 2.0, "Y–O": 2.26, "Sr–O": 2.56}, "neighbours": {"Sr": "6 O at 2.56 Å [SrO₆ octahedron]", "Y": "6 O at 2.26 Å [YO₆ octahedron, angles 72 to 99°]", "Pu": "6 O at 2.00 Å [PuO₆ octahedron, angles 83 to 94°]", "O": "1 Pu at 2.00 Å, 1 Y at 2.26 Å and 1 Sr at 2.56 Å"}, "shortest_distances_of_other_pairs_Å": {"Y–Pu": 3.33}, "lowest_mixture_of_other_formulas": [{"formula": "SrPuO4", "space_group": "Pbcm", "share_of_atoms": 0.667, "formation_energy_eV_per_atom": -2.991, "structure_is_by_analogy": true}, {"formula": "Y2O2(O2)", "space_group": "C2/m", "share_of_atoms": 0.333, "formation_energy_eV_per_atom": -3.329, "structure_is_by_analogy": true}], "energy_above_that_mixture_meV_per_atom": 89}, "notes_on_the_results": {"notes": ["The lowest orders that were compared lie within 1 meV per magnetic atom of each other, so in this method the crystal would order only below about 10 K, if at all, unless other pairs of spins couple more strongly.", "Through its 6 O, Sr shares corners with 6 Y and 6 Pu. Through its 6 O, Y shares edges with 3 Pu, and corners with 6 Sr. Through its 6 O, Pu shares edges with 3 Y, and corners with 6 Sr.", "The magnetic order is undecided, since the lowest states are too close to rank with confidence.", "The gap depends on the order: in r²SCAN+U and on the same k-points, another state, with opposed spins and no net moment, has a gap that is 0.08 eV wider.", "Occupations of the f shells' natural orbitals, out of 1 for each spin, with U = 1 eV on Pu: Pu, majority 0.99, 0.51 × 3, 0.22 × 3 and minority 0.37, 0.35 × 2, 0.20, 0.19 × 2, 0.01. These 5f orbitals are found without spin–orbit coupling, which would mix them, so the real states are combinations of them.", "The electrons with a U may settle in several states, and this is the lowest that a search found in this cell.", "The band gap is indirect, from Γ to M. Both edges of the gap belong to the majority spin. The least direct gap within one spin lies at Γ."]}, "run_times": {"relaxation_and_ground_state": ["The learned potential PET-OMat, first guess at the structure, which DFT may not use (18 atoms): 10 s on 4 vCPUs (AMD EPYC).", "r²SCAN+U single point, 8 runs (18 atoms): from 11 s (48 k-points, light settings) to 47 s (48 k-points, spin-polarised) on 4 vCPUs (Intel Xeon), summing to 4.5 min.", "r²SCAN+U single point, 7 runs (spin-polarised): from 17 s (36 atoms, 24 k-points, light settings) to 42 s (36 atoms, 32 k-points, light settings) on 16 vCPUs, summing to 2.9 min.", "r²SCAN+U search for the lowest filling of the orbitals, 2 runs (18 atoms, 12 k-points, spin-polarised, light settings): 21 s to 2.3 min each on 4 vCPUs (Intel Xeon).", "r²SCAN+U relaxation (18 atoms, 48 k-points, spin-polarised, 5 steps): 31 s on 16 vCPUs (AMD EPYC).", "r²SCAN+U single point with band energies, 3 runs (18 atoms, 196 k-points, spin-polarised): from 38 s (bands at 21 k-points) to 51 s (bands at 12 k-points) on 16 vCPUs (Intel Xeon), summing to 2.2 min.", "r²SCAN+U single point with band energies (18 atoms, 32 k-points, bands at 13 k-points, spin-polarised): 66 s on 4 vCPUs (Intel Xeon).", "r²SCAN+U+SOC single point with band energies, 2 runs (18 atoms, 32 k-points): 2.1 min (bands at 13 k-points) and 3.0 min (with a search for the band edges over many further k-points) on 16 vCPUs.", "Together these used 3.4 vCPU-hours."]}}